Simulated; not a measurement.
{"formula": "Sr2Zn2As3", "space_group": "C2/m", "property": "point defect", "of": {"defect": "O on As's site", "site": ["As", "4i", 0.3498, 0, 0.7059]}, "method": {"name": "r²SCAN supercell at one k-point, searched from several starting structures in PBEsol, corrected for its size, and set against HSE06's band edges", "program": "VASP 6.6.1, with our DFT code for the band edges and the permittivity, and pydefect 0.10.1 for the correction", "known_error": "Twenty donors' levels were 0.15 eV from measured ones on average, but the seven deeper than 0.1 eV were 0.4 off and the worst 1.4; formation energies were 0.5 eV off for Schottky and Frenkel pairs, nearly all in halides, and a like calculation of neutral oxygen vacancies was 0.8 eV off."}, "notes": ["Charges from +1 to −1 were calculated, in a supercell of 56 atoms whose images lie 10.4 Å apart. There, at one mean-value k-point, away from Γ, VASP relaxed 13 defect structures with PBEsol, and then, with r²SCAN, the best at each charge that the defect held. A relaxation stops, often at its first step in the second functional, once it is predicted to gain under 4 meV more in the first or 8 meV in the second, and that gain is counted. One that runs out of steps may have up to 50 meV left. The size correction (after Kumagai and Oba) uses a static permittivity of 16.5 to 18.8 by axis, from our DFT code's perturbation theory with r²SCAN. That functional gives this crystal a direct gap of only 0.40 eV, so the permittivity is a rough one, from a coarse k-mesh that avoids the points of high symmetry. Of three sites it is on the one that is lowest at a charge of +1, by 0.33 and 0.42 eV in PBEsol. Its other charges were started only there, and on another site its levels may differ.", "O₂ is taken as no richer than at 1000 K and 1 bar, and all else is at 0 K."], "caution": "Some of these results are doubtful; see the notes after them.", "values": {"host_band_gap_eV": 0.65, "stable_charges": [1, -1], "further_charges_may_be_stable": true, "transition_levels": [{"charges": "+1/-1", "above_valence_band_eV": 0.6, "below_conduction_band_eV": 0.06}], "formation_energy_with_fermi_level_at_valence_band_top_eV": {"+1": 1.84, "-1": 3.04}, "formation_energy_with_fermi_level_in_mid_gap_eV": 2.17, "growth_for_these_energies": {"favours_the_defect": "most", "chemical_potentials_from_elements_at_0_K_eV": {"O": -3.61, "As": -0.26}, "in_equilibrium_with": ["solid SrZn₂As₂ from the Materials Project", "solid SrO from the Materials Project"]}}, "structure": {"cell": {"a": 16.28, "b": 4.28, "c": 11.967, "beta": 126.31}, "sites": [["Sr", "4i", 0.1069, 0, 0.4505], ["Sr", "4i", 0.2337, 0, 0.8369], ["Zn", "4i", 0.0879, 0, 0.1493], ["Zn", "4i", 0.4618, 0, 0.187], ["As", "4i", 0.109, 0, 0.9563], ["As", "4i", 0.3498, 0, 0.7059], ["As", "4i", 0.4252, 0, 0.3751]], "relaxed_in": "r²SCAN", "starting_structure": "a measured one from the Crystallography Open Database"}, "ground_state": {"method": "r²SCAN", "program": "our DFT code", "energy_above_hull_meV_per_atom": 0, "magnetic_order": "none"}, "notes_on_the_results": {"notes": ["Aligned by the mean electrostatic potential, HSE06's valence-band top lies 0.21 eV below r²SCAN's, and its conduction-band bottom 0.11 eV above r²SCAN's, whose gap is 0.33 eV with the supercell's settings. Unless it is said below, a deep level stays put while those edges move, so its depth changes by that edge's shift.", "The level (+1/−1) is where those two charges cross, but the charge 0 may be stable between them, since not every starting structure settled in the search for a distortion that traps its electron. The charge of −1 may not be stable at all, since the state at a charge of 0 may lie lower.", "At a charge of +1, it has 2 Zn at 2.00 to 2.07 Å, where As had 3 Zn at 2.53 to 2.56 Å (of which 1 Zn is now 3.87 Å away), and lies 0.8 Å off the site, and one Zn atom has moved 0.9 Å away from the defect's site. At a charge of −1, it has 2 Zn at 1.99 to 2.08 Å, where As had 3 Zn at 2.53 to 2.56 Å (of which 1 Zn is now 3.88 Å away), and lies 0.7 Å off the site, and one Sr atom has moved 0.8 Å towards the defect's site.", "Not every starting structure settled in the search for a distortion that traps an electron at a charge of +1, so a lower state at a charge of 0 may have been missed.", "These further numbers aren't settled. With a calculated band mass of 0.23 free-electron masses, a hydrogen-like model would bind the electron at a charge of 0 by roughly 0.01 eV.", "The level (+1/−1) lies so near the conduction-band bottom that the charge −1 may not be stable. Only the nearest neighbours are listed, so longer bonds may be left out.", "The remaining notes are on the crystal's structure and ground state.", "In r²SCAN, a gap as narrow as this crystal's is often half the real one, or less."]}, "run_times": {"this_property": ["Our DFT code, r²SCAN single point (14 atoms, 36 k-points): 15 s on 4 vCPUs (AMD EPYC).", "Our DFT code, HSE06 single point with band energies (14 atoms, 54 k-points, bands at 6 k-points): 5.1 min on 16 vCPUs (AMD EPYC).", "Our DFT code, r²SCAN single point with band energies (14 atoms, 81 k-points, bands at 4 k-points): 19 s on 4 vCPUs (AMD EPYC).", "Our DFT code, r²SCAN DFPT permittivity and Born charges with their ground state (14 atoms, 30 k-points): 3.9 min on 16 vCPUs (AMD EPYC).", "Our DFT code, r²SCAN DFPT Γ-point phonons with their ground state (14 atoms, 30 k-points): 14 min on 16 vCPUs (AMD EPYC).", "pydefect, finite-size charge corrections, 12 runs: 2 s each on 4 vCPUs (Intel Xeon), summing to 24 s.", "Its runs, timed or not, include those on the perfect crystal, and any on an element, but not those behind its hull of competing phases."]}}